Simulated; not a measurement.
{"material": "Cu(111) on LaInO₃(001) (orthorhombic perovskite structure)", "family": "metal films on oxides and halides", "design": {"metal": "Cu(111)", "substrate": "LaInO3(001)"}, "interface": "Cu(111) on LaInO₃(001) (orthorhombic perovskite structure)", "metal_structure": "fcc", "model": "A clean film on a clean face, at 0 K. It is strained to a common cell with at least six of its atoms to a layer, and never to a smaller one or a multiple of that, even where the two lattices match, so it usually meets the face at many different sites. The work of adhesion is the work to part them, or twice the metal's surface energy if that is less. The contact angle follows from it by the Young–Dupré equation.", "method": "r²SCAN+rVV10 with PAW at 450 eV, in the DFT code. The learned potential PET-MAD searched for the face's reconstruction and the film's placing, and DFT relaxed the lowest that it found, with the ceramic's lower half held and the film's outer layers rigid. There is no dipole correction. Each material's crystal and surface energy, and an insulator's band edges, were calculated once beforehand, and aren't among this design's timed runs.", "check_against_measurements": {"summary": "The work of adhesion was compared with published wetting, mostly read at second hand (Harding 1970, Ogino 1973, Li 1992, Gladkikh 2015, and others). Nearly all is of liquid drops, whose works were divided by 0.78, the median ratio of the liquids' measured tensions to the calculated surface energies. On 46 pairs, changes were 0.73 J/m² off, against 0.84 for predicting none, but changes of substrate alone were no better than predicting none, and Fe, Co and Ni on silica came out about 1 J/m² too low. So the least change is supported only for a change of metal. A single contact angle, fitted to all pairs, does better, at 0.60. Pairs that reacted in the laboratory were left out, though some are allowed here, such as Ti on MgO. The angle was not scored, and the height and the barrier are unchecked. Three pairs that were found later, on Y₂O₃ and BaTiO₃, were missed by 0.4 to 0.6 J/m², and leave those figures nearly as they are. Only 16 of the listed crystals were compared, so the rest are unchecked, as are films of Sb, Bi and compounds.", "properties": {"work of adhesion": {"bar": "missed, with an error in a change of 0.73 J/m² where at most 0.45 was allowed, and 73% of signs right where 80% were needed", "least_change_taken_as_resolved": "0.8 J/m²"}}, "failed": {"a work of adhesion's change between two substrates": "an error in a change of 0.68 J/m², against a bar of 0.45 and 0.60 for predicting no change"}}, "work_of_adhesion_J_per_m2": 1.41, "work_to_part_J_per_m2": 1.41, "work_to_part_before_sides_relax_J_per_m2": 1.89, "work_to_part_by_PET_MAD_J_per_m2": 1.0, "given_back_as_sides_relax_J_per_m2": {"film": 0.09, "ceramic": 0.39}, "contact_angle_degrees": 104, "metal_surface_energy_J_per_m2": 1.85, "ceramic_surface_energy_mean_of_both_faces_J_per_m2": 1.44, "first_layer_above_highest_ceramic_atom_angstrom": 1.74, "first_layer_to_nearest_ceramic_atom": {"Cu–O": {"least_angstrom": 1.94, "mean_angstrom": 2.65, "film_atoms": 28, "film_atoms_near_the_least": 11, "near_means_within_angstrom": 0.35}, "Cu–La": {"least_angstrom": 3.04, "mean_angstrom": 3.59, "film_atoms": 28, "film_atoms_near_the_least": 9, "near_means_within_angstrom": 0.35}, "Cu–In": {"least_angstrom": 2.73, "mean_angstrom": 3.43, "film_atoms": 28, "film_atoms_near_the_least": 8, "near_means_within_angstrom": 0.35}}, "in_the_top_angstrom_of_a_cell_of_the_bare_face": "3 O, 2 La and 2 In", "area_angstrom2": 146.3, "film_principal_strains": [0.0101, -0.0577], "angle_as_laid_between_film_shortest_in_plane_bond_and_face_shortest_repeat_degrees": 0.0, "k_mesh": [3, 2, 1], "electron_barrier_with_HSE06_edges_eV": 1.53, "ceramic_HSE06_gap_on_its_mesh_eV": 4.39, "barrier_range_over_the_middle_atoms_eV": 0.48, "barrier_definition": "The bulk's HSE06 conduction edge, lined up on the electrostatic potential at the slab's middle atoms, less the slab's r²SCAN+rVV10 Fermi level. The range is the span of those atoms' line-ups. That span is between single sites of a thin, relaxed slab, and isn't the mean's error. In 173 test designs the innermost atoms alone moved the mean by at most about 0.25 eV.", "bulk_HSE06_and_r2SCAN_edges_seconds_on_16_CPUs": 162, "crystals": ["LaInO₃ is indexed in Pnma, with a = 5.934 Å, b = 8.219 Å, c = 5.718 Å, as DFT relaxed it. It started from the Crystallography Open Database's entry 2013696, which PET-MAD relaxed first."], "structure_relaxed_by_PET_MAD": {"cell_angstrom": [[0.0, 8.219, 0.0], [-17.803, 0.0, 0.0], [0.0, 0.0, 29.441]], "elements": ["O", "O", "O", "O", "O", "O", "O", "O", "O", "La", "La", "La", "In", "In", "In", "In", "In", "In", "La", "La", "La", "O", "O", "O", "O", "O", "O", "O", "O", "O", "O", "O", "O", "O", "O", "O", "O", "O", "O", "La", "La", "La", "In", "In", "In", "In", "In", "In", "La", "La", "La", "O", "O", "O", "O", "O", "O", "O", "O", "O", "O", "O", "O", "O", "O", "O", "O", "O", "O", "La", "La", "La", "In", "In", "In", "In", "In", "In", "La", "La", "La", "O", "O", "O", "O", "O", "O", "O", "O", "O", "O", "O", "O", "O", "O", "O", "O", "O", "O", "La", "La", "La", "In", "In", "In", "In", "In", "In", "La", "La", "La", "O", "O", "O", "O", "O", "O", "O", "O", "O", "Cu", "Cu", "Cu", "Cu", "Cu", "Cu", "Cu", "Cu", "Cu", "Cu", "Cu", "Cu", "Cu", "Cu", "Cu", "Cu", "Cu", "Cu", "Cu", "Cu", "Cu", "Cu", "Cu", "Cu", "Cu", "Cu", "Cu", "Cu", "Cu", "Cu", "Cu", "Cu", "Cu", "Cu", "Cu", "Cu", "Cu", "Cu", "Cu", "Cu", "Cu", "Cu", "Cu", "Cu", "Cu", "Cu", "Cu", "Cu", "Cu", "Cu", "Cu", "Cu", "Cu", "Cu", "Cu", "Cu", "Cu", "Cu", "Cu", "Cu", "Cu", "Cu", "Cu", "Cu", "Cu", "Cu", "Cu", "Cu", "Cu", "Cu", "Cu", "Cu", "Cu", "Cu", "Cu", "Cu", "Cu", "Cu", "Cu", "Cu", "Cu", "Cu", "Cu", "Cu", "Cu", "Cu", "Cu", "Cu", "Cu", "Cu", "Cu", "Cu", "Cu", "Cu", "Cu", "Cu", "Cu", "Cu", "Cu", "Cu", "Cu", "Cu", "Cu", "Cu", "Cu", "Cu", "Cu", "Cu", "Cu", "Cu", "Cu", "Cu"], "positions_angstrom": [[-8.086, 4.197, 5.5], [-2.152, 4.197, 5.5], [-14.02, 4.197, 5.5], [-8.086, 8.13, 5.5], [-2.152, 8.13, 5.5], [-14.02, 8.13, 5.5], [-5.62, 2.054, 5.646], [-17.489, 2.054, 5.646], [-11.554, 2.054, 5.646], [-9.125, 6.163, 6.271], [-3.191, 6.163, 6.271], [-15.06, 6.163, 6.271], [-12.121, 0.082, 6.353], [-6.187, 0.082, 6.353], [-0.253, 0.082, 6.353], [-12.121, 4.025, 6.353], [-6.187, 4.025, 6.353], [-0.253, 4.025, 6.353], [-9.175, 2.054, 6.011], [-3.24, 2.054, 6.011], [-15.109, 2.054, 6.011], [-11.597, 6.164, 6.522], [-5.663, 6.164, 6.522], [-17.531, 6.164, 6.522], [-10.206, 3.704, 7.445], [-4.272, 3.704, 7.445], [-16.14, 3.704, 7.445], [-10.206, 0.404, 7.445], [-4.272, 0.404, 7.445], [-16.141, 0.404, 7.445], [-7.026, 3.756, 8.256], [-1.091, 3.756, 8.256], [-12.96, 3.756, 8.256], [-7.026, 0.353, 8.255], [-1.092, 0.353, 8.255], [-12.96, 0.353, 8.255], [-8.638, 6.164, 8.518], [-2.704, 6.164, 8.518], [-14.572, 6.164, 8.518], [-11.576, 2.054, 9.151], [-5.642, 2.054, 9.151], [-17.511, 2.054, 9.151], [-8.923, 0.009, 9.166], [-2.988, 0.009, 9.166], [-14.857, 0.009, 9.166], [-8.922, 4.099, 9.167], [-2.988, 4.099, 9.167], [-14.857, 4.099, 9.167], [-6.223, 6.164, 9.259], [-0.289, 6.164, 9.259], [-12.158, 6.164, 9.259], [-9.187, 2.054, 9.793], [-3.253, 2.054, 9.793], [-15.122, 2.054, 9.793], [-10.692, 4.597, 10.318], [-4.758, 4.597, 10.318], [-16.626, 4.597, 10.318], [-10.692, 7.732, 10.318], [-4.758, 7.732, 10.318], [-16.626, 7.732, 10.318], [-7.746, 4.618, 10.941], [-1.81, 4.639, 10.926], [-13.669, 4.626, 10.928], [-7.746, 7.703, 10.94], [-1.813, 7.688, 10.928], [-13.664, 7.685, 10.921], [-6.232, 2.049, 11.476], [-0.335, 2.052, 11.46], [-12.151, 2.051, 11.472], [-9.217, 6.162, 11.988], [-3.286, 6.162, 11.97], [-15.171, 6.161, 11.954], [-11.898, -0.001, 12.053], [-5.976, 0.004, 12.054], [-0.042, 0.001, 12.047], [-11.897, 4.102, 12.052], [-5.976, 4.094, 12.052], [-0.045, 4.101, 12.046], [-8.648, 2.052, 12.179], [-2.722, 2.046, 12.216], [-14.573, 2.056, 12.164], [-11.606, 6.16, 12.648], [-5.706, 6.158, 12.618], [-17.574, 6.16, 12.658], [-10.108, 3.609, 13.212], [-4.221, 3.63, 13.245], [-16.048, 3.626, 13.146], [-10.101, 0.488, 13.207], [-4.219, 0.459, 13.249], [-16.044, 0.481, 13.14], [-7.214, 3.643, 13.839], [-1.304, 3.651, 13.784], [-13.156, 3.659, 13.796], [-7.212, 0.446, 13.842], [-1.304, 0.444, 13.782], [-13.16, 0.451, 13.786], [-8.647, 6.154, 14.357], [-2.8, 6.154, 14.363], [-14.614, 6.157, 14.329], [-11.627, 2.048, 14.795], [-5.658, 2.045, 14.81], [0.245, 2.046, 14.795], [-8.975, -0.036, 15.076], [-3.017, -0.046, 15.078], [-14.921, -0.029, 14.985], [-8.972, 4.126, 15.08], [-3.02, 4.134, 15.074], [-14.926, 4.126, 14.994], [-6.231, 6.152, 14.85], [-0.329, 6.153, 14.904], [-12.205, 6.147, 14.88], [-9.321, 2.045, 15.734], [-3.252, 2.044, 15.512], [-15.192, 2.048, 15.525], [-11.03, 4.351, 15.769], [-5.102, 4.345, 15.933], [-16.936, 4.337, 15.723], [-11.03, 7.947, 15.756], [-5.101, 7.947, 15.947], [-16.932, 7.971, 15.706], [-19.264, 12.308, 17.627], [-19.261, 8.187, 17.616], [-20.442, 6.145, 17.677], [-21.772, 12.334, 17.706], [-20.52, 10.25, 17.504], [-21.779, 8.17, 17.704], [-23.053, 6.141, 17.872], [-24.315, 12.312, 17.44], [-23.081, 10.254, 17.908], [-24.317, 8.196, 17.455], [-25.569, 6.14, 17.71], [-26.75, 12.328, 17.802], [-25.543, 10.253, 17.633], [-26.747, 8.162, 17.796], [-28.079, 6.141, 17.791], [-29.362, 12.31, 17.624], [-28.022, 10.244, 17.673], [-29.363, 8.185, 17.616], [-30.691, 6.14, 17.865], [-31.894, 12.318, 17.672], [-30.636, 10.248, 17.79], [-31.881, 8.173, 17.65], [-33.159, 6.148, 17.761], [-16.721, 12.322, 17.646], [-33.154, 10.245, 17.552], [-16.723, 8.171, 17.631], [-17.99, 6.143, 17.934], [-18.002, 10.246, 17.846], [-17.932, 12.853, 19.82], [-17.931, 8.761, 19.787], [-19.23, 6.734, 19.868], [-20.484, 12.893, 19.768], [-19.242, 10.83, 19.797], [-20.489, 8.791, 19.727], [-21.734, 6.727, 19.821], [-23.028, 12.875, 19.805], [-21.723, 10.839, 19.792], [-23.02, 8.766, 19.816], [-24.304, 6.739, 19.822], [-25.533, 12.896, 19.804], [-24.321, 10.851, 19.824], [-25.531, 8.79, 19.78], [-26.832, 6.723, 19.843], [-28.11, 12.883, 19.804], [-26.832, 10.826, 19.804], [-28.111, 8.781, 19.772], [-29.369, 6.731, 19.822], [-30.634, 12.858, 19.804], [-29.346, 10.836, 19.755], [-30.635, 8.766, 19.773], [-31.933, 6.729, 19.863], [-33.203, 12.878, 19.77], [-31.942, 10.822, 19.783], [-33.205, 8.782, 19.703], [-16.643, 6.731, 19.832], [-16.63, 10.831, 19.747], [-16.659, 5.248, 21.885], [-16.659, 9.357, 21.885], [-17.93, 7.302, 21.885], [-19.202, 5.248, 21.885], [-17.93, 11.412, 21.885], [-19.202, 9.357, 21.885], [-20.474, 7.302, 21.885], [-21.745, 5.248, 21.885], [-20.474, 11.412, 21.885], [-21.745, 9.357, 21.885], [-23.017, 7.302, 21.885], [-24.289, 5.248, 21.885], [-23.017, 11.412, 21.885], [-24.289, 9.357, 21.885], [-25.56, 7.302, 21.885], [-26.832, 5.248, 21.885], [-25.56, 11.412, 21.885], [-26.832, 9.357, 21.885], [-28.104, 7.302, 21.885], [-29.375, 5.248, 21.885], [-28.104, 11.412, 21.885], [-29.375, 9.357, 21.885], [-30.647, 7.302, 21.885], [-31.918, 5.248, 21.885], [-30.647, 11.412, 21.885], [-31.918, 9.357, 21.885], [-33.19, 7.302, 21.885], [-33.19, 11.412, 21.885], [-19.202, 12.097, 23.941], [-19.202, 7.987, 23.941], [-20.474, 5.933, 23.941], [-21.745, 12.097, 23.941], [-20.474, 10.042, 23.941], [-21.745, 7.987, 23.941], [-23.017, 5.933, 23.941], [-24.289, 12.097, 23.941], [-23.017, 10.042, 23.941], [-24.289, 7.987, 23.941], [-25.56, 5.933, 23.941], [-26.832, 12.097, 23.941], [-25.56, 10.042, 23.941], [-26.832, 7.987, 23.941], [-28.104, 5.933, 23.941], [-29.375, 12.097, 23.941], [-28.104, 10.042, 23.941], [-29.375, 7.987, 23.941], [-30.647, 5.933, 23.941], [-31.918, 12.097, 23.941], [-30.647, 10.042, 23.941], [-31.918, 7.987, 23.941], [-33.19, 5.933, 23.941], [-16.659, 12.097, 23.941], [-33.19, 10.042, 23.941], [-16.659, 7.987, 23.941], [-17.93, 5.933, 23.941], [-17.93, 10.042, 23.941]]}, "structure_relaxed_by_DFT": {"cell_angstrom": [[0.0, 8.219, 0.0], [-17.803, 0.0, 0.0], [0.0, 0.0, 29.441]], "elements": ["O", "O", "O", "O", "O", "O", "O", "O", "O", "La", "La", "La", "In", "In", "In", "In", "In", "In", "La", "La", "La", "O", "O", "O", "O", "O", "O", "O", "O", "O", "O", "O", "O", "O", "O", "O", "O", "O", "O", "La", "La", "La", "In", "In", "In", "In", "In", "In", "La", "La", "La", "O", "O", "O", "O", "O", "O", "O", "O", "O", "O", "O", "O", "O", "O", "O", "O", "O", "O", "La", "La", "La", "In", "In", "In", "In", "In", "In", "La", "La", "La", "O", "O", "O", "O", "O", "O", "O", "O", "O", "O", "O", "O", "O", "O", "O", "O", "O", "O", "La", "La", "La", "In", "In", "In", "In", "In", "In", "La", "La", "La", "O", "O", "O", "O", "O", "O", "O", "O", "O", "Cu", "Cu", "Cu", "Cu", "Cu", "Cu", "Cu", "Cu", "Cu", "Cu", "Cu", "Cu", "Cu", "Cu", "Cu", "Cu", "Cu", "Cu", "Cu", "Cu", "Cu", "Cu", "Cu", "Cu", "Cu", "Cu", "Cu", "Cu", "Cu", "Cu", "Cu", "Cu", "Cu", "Cu", "Cu", "Cu", "Cu", "Cu", "Cu", "Cu", "Cu", "Cu", "Cu", "Cu", "Cu", "Cu", "Cu", "Cu", "Cu", "Cu", "Cu", "Cu", "Cu", "Cu", "Cu", "Cu", "Cu", "Cu", "Cu", "Cu", "Cu", "Cu", "Cu", "Cu", "Cu", "Cu", "Cu", "Cu", "Cu", "Cu", "Cu", "Cu", "Cu", "Cu", "Cu", "Cu", "Cu", "Cu", "Cu", "Cu", "Cu", "Cu", "Cu", "Cu", "Cu", "Cu", "Cu", "Cu", "Cu", "Cu", "Cu", "Cu", "Cu", "Cu", "Cu", "Cu", "Cu", "Cu", "Cu", "Cu", "Cu", "Cu", "Cu", "Cu", "Cu", "Cu", "Cu", "Cu", "Cu", "Cu", "Cu", "Cu"], "positions_angstrom": [[-8.086, 4.197, 5.5], [-2.152, 4.197, 5.5], [-14.02, 4.197, 5.5], [-8.086, 8.13, 5.5], [-2.152, 8.13, 5.5], [-14.02, 8.13, 5.5], [-5.62, 2.054, 5.646], [-17.489, 2.054, 5.646], [-11.554, 2.054, 5.646], [-9.125, 6.163, 6.271], [-3.191, 6.163, 6.271], [-15.06, 6.163, 6.271], [-12.121, 0.082, 6.353], [-6.187, 0.082, 6.353], [-0.253, 0.082, 6.353], [-12.121, 4.025, 6.353], [-6.187, 4.025, 6.353], [-0.253, 4.025, 6.353], [-9.175, 2.054, 6.011], [-3.24, 2.054, 6.011], [-15.109, 2.054, 6.011], [-11.597, 6.164, 6.522], [-5.663, 6.164, 6.522], [-17.531, 6.164, 6.522], [-10.206, 3.704, 7.445], [-4.272, 3.704, 7.445], [-16.14, 3.704, 7.445], [-10.206, 0.404, 7.445], [-4.272, 0.404, 7.445], [-16.141, 0.404, 7.445], [-7.026, 3.756, 8.256], [-1.091, 3.756, 8.256], [-12.96, 3.756, 8.256], [-7.026, 0.353, 8.255], [-1.092, 0.353, 8.255], [-12.96, 0.353, 8.255], [-8.638, 6.164, 8.518], [-2.704, 6.164, 8.518], [-14.572, 6.164, 8.518], [-11.576, 2.054, 9.151], [-5.642, 2.054, 9.151], [-17.511, 2.054, 9.151], [-8.923, 0.009, 9.166], [-2.988, 0.009, 9.166], [-14.857, 0.009, 9.166], [-8.922, 4.099, 9.167], [-2.988, 4.099, 9.167], [-14.857, 4.099, 9.167], [-6.223, 6.164, 9.259], [-0.289, 6.164, 9.259], [-12.158, 6.164, 9.259], [-9.187, 2.054, 9.793], [-3.253, 2.054, 9.793], [-15.122, 2.054, 9.793], [-10.692, 4.597, 10.318], [-4.758, 4.597, 10.318], [-16.626, 4.597, 10.318], [-10.692, 7.732, 10.318], [-4.758, 7.732, 10.318], [-16.626, 7.732, 10.318], [-7.751, 4.612, 10.938], [-1.822, 4.625, 10.93], [-13.675, 4.627, 10.924], [-7.75, 7.713, 10.936], [-1.821, 7.697, 10.927], [-13.674, 7.697, 10.922], [-6.225, 2.053, 11.476], [-0.34, 2.052, 11.459], [-12.158, 2.053, 11.471], [-9.212, 6.163, 11.973], [-3.283, 6.162, 11.964], [-15.166, 6.163, 11.944], [-11.905, -0.002, 12.04], [-5.979, 0.005, 12.048], [-0.052, 0.004, 12.037], [-11.905, 4.106, 12.041], [-5.979, 4.099, 12.048], [-0.052, 4.098, 12.036], [-8.657, 2.051, 12.162], [-2.742, 2.053, 12.202], [-14.59, 2.052, 12.161], [-11.616, 6.162, 12.633], [-5.716, 6.162, 12.614], [-17.587, 6.161, 12.623], [-10.119, 3.613, 13.192], [-4.229, 3.641, 13.248], [-16.07, 3.621, 13.154], [-10.117, 0.489, 13.19], [-4.226, 0.462, 13.245], [-16.066, 0.478, 13.15], [-7.227, 3.643, 13.821], [-1.319, 3.651, 13.774], [-13.177, 3.65, 13.77], [-7.231, 0.462, 13.816], [-1.321, 0.454, 13.769], [-13.179, 0.452, 13.766], [-8.646, 6.159, 14.344], [-2.803, 6.158, 14.348], [-14.637, 6.157, 14.324], [-11.633, 2.048, 14.743], [-5.666, 2.048, 14.788], [0.246, 2.049, 14.766], [-8.993, -0.026, 15.044], [-3.022, -0.041, 15.068], [-14.932, -0.029, 14.992], [-8.996, 4.124, 15.042], [-3.027, 4.139, 15.072], [-14.933, 4.124, 14.995], [-6.224, 6.152, 14.844], [-0.309, 6.151, 14.86], [-12.21, 6.158, 14.862], [-9.318, 2.05, 15.693], [-3.283, 2.049, 15.517], [-15.188, 2.047, 15.523], [-11.041, 4.361, 15.75], [-5.141, 4.338, 15.948], [-16.955, 4.329, 15.728], [-11.046, 7.965, 15.737], [-5.141, 7.976, 15.935], [-16.955, 7.98, 15.716], [-19.25, 12.294, 17.635], [-19.255, 8.176, 17.623], [-20.439, 6.13, 17.647], [-21.756, 12.323, 17.685], [-20.509, 10.239, 17.509], [-21.768, 8.155, 17.671], [-23.027, 6.13, 17.848], [-24.288, 12.29, 17.543], [-23.036, 10.24, 17.888], [-24.29, 8.184, 17.524], [-25.562, 6.125, 17.708], [-26.755, 12.322, 17.777], [-25.528, 10.236, 17.692], [-26.745, 8.146, 17.77], [-28.078, 6.132, 17.771], [-29.361, 12.3, 17.602], [-28.013, 10.236, 17.631], [-29.358, 8.178, 17.598], [-30.686, 6.13, 17.843], [-31.888, 12.307, 17.685], [-30.634, 10.236, 17.773], [-31.883, 8.167, 17.674], [-33.15, 6.135, 17.723], [-16.708, 12.314, 17.64], [-33.161, 10.239, 17.551], [-16.713, 8.165, 17.63], [-17.975, 6.133, 17.901], [-17.99, 10.236, 17.835], [-17.933, 12.854, 19.806], [-17.93, 8.756, 19.784], [-19.22, 6.731, 19.844], [-20.481, 12.892, 19.755], [-19.236, 10.828, 19.785], [-20.488, 8.787, 19.717], [-21.729, 6.721, 19.803], [-23.022, 12.871, 19.785], [-21.72, 10.837, 19.793], [-23.013, 8.758, 19.798], [-24.295, 6.732, 19.803], [-25.532, 12.89, 19.786], [-24.31, 10.845, 19.804], [-25.533, 8.78, 19.773], [-26.834, 6.717, 19.833], [-28.106, 12.879, 19.783], [-26.836, 10.823, 19.788], [-28.102, 8.775, 19.744], [-29.368, 6.725, 19.797], [-30.629, 12.856, 19.796], [-29.342, 10.828, 19.734], [-30.63, 8.762, 19.77], [-31.931, 6.725, 19.847], [-33.201, 12.877, 19.76], [-31.937, 10.819, 19.772], [-33.202, 8.78, 19.708], [-16.64, 6.725, 19.803], [-16.632, 10.828, 19.741], [-16.659, 5.257, 21.873], [-16.659, 9.366, 21.873], [-17.931, 7.312, 21.873], [-19.202, 5.257, 21.873], [-17.931, 11.421, 21.873], [-19.202, 9.366, 21.873], [-20.474, 7.312, 21.873], [-21.746, 5.257, 21.873], [-20.474, 11.421, 21.873], [-21.746, 9.366, 21.873], [-23.017, 7.312, 21.873], [-24.289, 5.257, 21.873], [-23.017, 11.421, 21.873], [-24.289, 9.366, 21.873], [-25.561, 7.312, 21.873], [-26.832, 5.257, 21.873], [-25.561, 11.421, 21.873], [-26.832, 9.366, 21.873], [-28.104, 7.312, 21.873], [-29.376, 5.257, 21.873], [-28.104, 11.421, 21.873], [-29.376, 9.366, 21.873], [-30.647, 7.312, 21.873], [-31.919, 5.257, 21.873], [-30.647, 11.421, 21.873], [-31.919, 9.366, 21.873], [-33.19, 7.312, 21.873], [-33.19, 11.421, 21.873], [-19.202, 12.106, 23.929], [-19.202, 7.997, 23.929], [-20.474, 5.942, 23.929], [-21.746, 12.106, 23.929], [-20.474, 10.052, 23.929], [-21.746, 7.997, 23.929], [-23.017, 5.942, 23.929], [-24.289, 12.106, 23.929], [-23.017, 10.052, 23.929], [-24.289, 7.997, 23.929], [-25.561, 5.942, 23.929], [-26.832, 12.106, 23.929], [-25.561, 10.052, 23.929], [-26.832, 7.997, 23.929], [-28.104, 5.942, 23.929], [-29.376, 12.106, 23.929], [-28.104, 10.052, 23.929], [-29.376, 7.997, 23.929], [-30.647, 5.942, 23.929], [-31.919, 12.106, 23.929], [-30.647, 10.052, 23.929], [-31.919, 7.997, 23.929], [-33.19, 5.942, 23.929], [-16.659, 12.106, 23.929], [-33.19, 10.052, 23.929], [-16.659, 7.997, 23.929], [-17.931, 5.942, 23.929], [-17.931, 10.052, 23.929]]}, "run_times": ["search of a film's placings with PET-MAD (232 atoms): 342 s on 16 vCPUs (AMD EPYC).", "r²SCAN+rVV10 relaxation of a slab (232 atoms): 425 s on 60 vCPUs (Intel Xeon).", "r²SCAN+rVV10 relaxation of a slab, 4 runs (112 to 120 atoms): 109 to 726 s each on 16 vCPUs (AMD EPYC, Intel Xeon).", "r²SCAN+rVV10 levels of a slab (232 atoms): 186 s on 60 vCPUs (AMD EPYC)."]}